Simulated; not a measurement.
{"formula": "Y4AlSeS2", "space_group": "P2/m", "property": "Bader charges", "method": {"name": "r²SCAN, with Bader's analysis of the density", "program": "our DFT code", "known_error": "In our tests on over 100 crystals, our DFT code's and VASP's mean charges of an element differed by 0.01 e in the median, and by about 0.3 e at most, in perchlorates, where our DFT code's match a calculation with all the electrons."}, "notes": ["Sites are numbered by element in the order of the structure's list, and are given only where an element's atoms differ by 0.05 e or more.", "A Bader charge is not an oxidation state: in a salt it's usually smaller, and in an alloy it also counts how the atoms share the space.", "Our own script averages the atoms' charges, and gives any maximum of the density on a bond between two like atoms of a non-metal or metalloid to those atoms.", "Electrons between the atoms, as in an electride, count as an atom's unless the density has a maximum there."], "values": {"mean_charges_e": {"Y": 1.66, "Al": -1.81, "Se": -1.56, "S": -1.64}, "charges_of_unlike_sites_e": {"Y1": 1.7, "Y2": 1.62}, "mean_basin_volumes_Å3": {"Y": 16.4, "Al": 33.7, "Se": 31.4, "S": 28.2}}, "structure": {"cell": {"a": 7.079, "b": 3.921, "c": 7.111, "beta": 108.5}, "sites": [["Y", "2m", 0.2592, 0, 0.7601], ["Y", "2n", 0.261, 0.5, 0.2553], ["Al", "1a", 0, 0, 0], ["Se", "1f", 0, 0.5, 0.5], ["S", "1e", 0.5, 0.5, 0], ["S", "1g", 0.5, 0, 0.5]], "relaxed_in": "r²SCAN", "starting_structure": "a calculated one from the Alexandria database"}, "ground_state": {"method": "r²SCAN", "program": "our DFT code", "energy_above_hull_meV_per_atom": 74, "magnetic_order": "none"}, "run_times": {"this_property": ["Our DFT code, r²SCAN single point with Bader charges (8 atoms, 480 k-points): 9 s on 16 vCPUs (AMD EPYC)."]}}